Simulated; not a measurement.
{"formula": "EuPd(IO3)4", "space_group": "P1", "property": "Mössbauer parameters", "of": {"nucleus": "151Eu"}, "method": {"name": "r²SCAN", "program": "dft", "known_error": "In our tests its isomer shifts missed 26 measured ones by 1.3 mm/s on average, of a range of 14."}, "notes": ["The parameters are for atoms at rest. Velocities are for the γ ray of 21.54 keV. The coupling is eQVzz, for the ground level's tabulated quadrupole moment Q of +903 mb (Stone, IAEA, INDC(NDS)-0833, 2021).", "The isomer shift is against EuF₃, from the density at the nucleus by a straight line that is fitted to the measured shifts of 26 sites. It spreads the shifts of Eu(II) about half as widely again as they are measured. For Eu(III) it has held only in oxides and a fluoride. Beside Cl and Br, r²SCAN left that ion partly divalent, and its shift 4 mm/s too low. We haven't compared this nucleus's calculated couplings with measured ones.", "Spin–orbit coupling is left out, which can move the gradients at and beside Eu and I. In our tests it moved some heavy elements' by next to nothing, and Bi's in Bi₂Se₃ by over half.", "The gradients are those of the magnetic state, whose order, uneven filling of the orbitals or slight distortion can give a site a gradient or an asymmetry that the structure's symmetry forbids.", "In a metal, Eu that is really trivalent or of intermediate valence can come out too nearly divalent, with a shift that is several mm/s too low.", "The remaining notes are on the crystal's structure and ground state.", "r²SCAN can make the volume of a compound of divalent Eu 5% too small.", "r²SCAN can choose the wrong magnetic order in a metal."], "caution": "The crystal's structure or ground state is in some doubt; see the notes after the results.", "structure": {"cell": {"a": 5.617, "b": 7.164, "c": 8.226, "alpha": 105.65, "beta": 96.84, "gamma": 111.57}, "sites": [["Eu", "1a", -0.0004, 0.0001, 0.0129], ["Pd", "1a", 0.2123, 0.0087, 0.459], ["I", "1a", 0.3075, 0.6377, 0.1708], ["I", "1a", 0.3112, 0.7127, 0.6977], ["I", "1a", 0.612, 0.3511, 0.8415], ["I", "1a", 0.6967, 0.3099, 0.3253], ["O", "1a", 0.0269, 0.3766, 0.0769], ["O", "1a", 0.0886, 0.7758, 0.2221], ["O", "1a", 0.0908, 0.8122, 0.6006], ["O", "1a", 0.1811, 0.7307, 0.8916], ["O", "1a", 0.3, 0.2539, 0.6808], ["O", "1a", 0.3365, 0.1999, 0.3128], ["O", "1a", 0.4197, 0.6369, 0.3848], ["O", "1a", 0.4575, 0.2804, 0.0129], ["O", "1a", 0.6137, 0.9588, 0.7848], ["O", "1a", 0.6459, 0.6257, 0.9064], ["O", "1a", 0.7174, 0.0597, 0.2209], ["O", "1a", 0.8199, 0.3512, 0.5508]], "relaxed_in": "r²SCAN", "starting_structure": "a guess, made by putting other elements into another crystal's structure, and relaxing or resizing it with learned potentials"}, "values": {"sites": {"Eu": {"isomer_shift_mm_per_s": -10.2, "quadrupole_coupling_mm_per_s": 17.03, "Vzz_1e21_V_per_m2": 13.5, "asymmetry": 0.58, "Vzz_axis": "at 81° to its shortest bond (to O)"}}}, "ground_state": {"method": "r²SCAN", "program": "dft", "energy_above_hull_meV_per_atom": 45, "magnetic_order": "ferromagnetic", "kind_of_order_is_decided_in_this_method": false}, "notes_on_the_results": {"notes": ["No hyperfine field is given, since in our tests at Eu and Gd its contact part was 3 to 8 times the whole measured field.", "The remaining notes are on the crystal's structure and ground state.", "The magnetic order is undecided, since the lowest states are too close to rank with confidence.", "r²SCAN puts europium's filled 4f states too high, which often closes a gap, and then makes its magnetic order unreliable. In that functional the crystal's electrons nearly fill whole bands, so the real one may well be a semiconductor.", "The ground state leaves out spin–orbit coupling, which would change its few states at the Fermi level."]}, "run_times": {"this_property": ["r²SCAN single point with electric field gradients, 2 runs (18 atoms, spin-polarised): 11 min (336 k-points) and 27 min (756 k-points) on 16 vCPUs (Intel Xeon)."]}}